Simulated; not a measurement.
{"material": "amorphous SiO₂/largely crystalline HfO₂ with an oxide layer of Sc, at 3.6×10¹⁴ cations/cm²", "family": "thinner and thicker dipole layers between amorphous silica and largely crystalline hafnia", "design": {"dopant": "Sc", "codopant": null, "share": 50, "cations": 4}, "added_cations_1e14_per_cm2": {"Sc": 3.63}, "method": "Learned potentials made this structure. NEP89 quenched the two films, and PET-MAD relaxed them, and then, with every mass set to 25 u, melted the middle of the stack at 5000 K, held it at 3200 K for 4.5 ps, cooled it to 1400 K in 9 ps and then to 100 K, and relaxed it. r²SCAN at 500 eV (PAW, Γ point, dipole correction) then relaxed it for up to 12 steps, towards 0.12 eV/Å. Atoms tagged 0 stayed where the potentials put them, and those tagged 2 moved as one body. The undoped stacks' and crystalline oxides' values were calculated beforehand in the DFT code, with the same PAW files. A threshold shift is the vacuum step of a blank, which is the same stack with a layer of HfO₂, less this stack's. The blank's layer has as many cations as this one. What HSE06 adds to the blank is taken from a blank with eight. No cell was tested for whether bonds still join the silica to the hafnia.", "check_against_measurements": "At this dose the method failed its check. With La, Al and Y, mean shifts from the blank were 0.165 V off, where predicting no shift gives 0.166, though the three came out in the measured order. From the stack with no layer, which wasn't the check's zero, they were 0.05 V off. The measured values were interpolated or scaled from other doses, and the other elements and quantities are unchecked at this one. Measured with Sc alone, in other stacks: −0.05 V for a whole film of its oxide, with fixed charge taken out (Adachi et al., ECS Transactions 11(4), 157, 2007).", "limits": "There is no silicon channel, gate metal or fixed charge, and the layer was put at the interface by hand. The potentials have no explicit long-range electrostatics. PET-MAD's energies favour large dipoles more than r²SCAN's do, so it probably exaggerates differences between layers. The slab's free faces can set its gap. The melt's height is fixed by an assumed volume for each oxide, which the added thickness mostly repeats.", "note": "This is one small glass. Its step scatters from glass to glass by 0.6 to 1.2 V, depending on the layer, so only the mean of many is a prediction. A state's shares are as the DFT code divides it among the atoms, and another division would give other shares.", "zero_of_the_shifts": "The blank only adds HfO₂ to HfO₂, which should shift nothing, yet its vacuum step lies 0.21 ± 0.05 V from that of the stack with no layer, for an unknown cause. So the zero of these shifts is unsure by about that much, and those from the blank were mostly more negative than the measured ones. This layer's mean shift is negative from the blank and positive from the stack with no layer, so the calculation doesn't show which way it moves a threshold.", "threshold_shift_of_all_cells_V": {"mean": -0.007, "standard_error": 0.067, "cells": 128, "mean_from_the_stack_with_no_layer": 0.206}, "r2SCAN": {"vacuum_step_hafnia_less_silica_eV": 0.0, "slab_gap_eV": 3.591, "highest_filled_state_shares": {"O": 0.95, "Si": 0.0, "Hf": 0.05, "Sc": 0.0}, "lowest_empty_state_shares": {"O": 0.24, "Si": 0.01, "Hf": 0.02, "Sc": 0.72}, "threshold_shift_V": -1.189, "largest_force_left_eV_per_angstrom": 0.118, "dopants": {"Sc": {"effective_coordination_number": 4.8, "oxygen_bond_angstrom": 2.054, "share_of_its_oxygens_on_Si": 0.5, "share_of_its_oxygens_on_Hf": 0.71}}, "Si_O_Si_bridges": 41, "oxygens_on_one_Si": 14, "O_O_bonds": 0}, "structure_from_the_learned_potentials": {"cell_angstrom": [10.5, 10.5, 28.0], "elements": "O O Si O O O O O O O Si O O O Si Si O O Si Si O O Si Si O O Si O Si Si O Si Si Si Si Si O Si Si O Si O Si O O O O O Si O O O O O O Si O O O O O O O Si O O Si O O O O O O Hf Hf Hf O O O Hf O O O O O Hf O O O Hf Hf Hf O O O Hf O O O O O Hf O O O O O O O Hf O O O O Hf O Hf O O Hf Hf O O O Hf O O O O O Hf O Hf Hf Hf Hf O Hf O O O Hf O Hf Sc O Sc O Sc O O O O Sc", "tags": "1010001011010010111101101000001110001111111110101111000010000010000101112211222121112211111212222121121221212212111112122111222222211112111222211111111111", "positions_angstrom": [[8.768, 9.017, 10.21], [10.096, 2.97, 6.282], [10.168, 9.502, 10.903], [10.276, 7.886, 8.405], [8.275, 9.634, 7.762], [0.673, 5.413, 7.523], [8.826, 5.707, 9.953], [6.567, 9.819, 5.617], [0.878, 5.851, 9.844], [0.742, 9.946, 9.752], [7.968, 6.648, 6.631], [3.59, 6.936, 13.175], [10.433, 0.871, 7.826], [6.603, 4.826, 8.623], [4.4, 5.72, 13.896], [10.237, 1.318, 6.272], [0.528, 7.161, 14.454], [2.943, 2.097, 16.274], [5.824, 3.656, 17.556], [10.123, 4.743, 9.931], [8.426, 7.992, 5.775], [3.727, 2.67, 11.482], [4.5, 2.134, 15.69], [3.906, 7.888, 8.181], [2.7, 9.356, 11.696], [9.047, 0.356, 5.647], [1.273, 0.52, 8.657], [5.052, 3.951, 6.801], [8.095, 9.594, 6.149], [8.754, 8.41, 8.713], [2.038, 1.614, 9.635], [4.13, 9.389, 10.961], [3.607, 1.798, 10.105], [2.573, 0.771, 6.117], [4.541, 2.48, 7.252], [5.128, 10.182, 6.282], [5.256, 9.047, 12.075], [6.568, 9.161, 13.043], [7.09, 6.242, 12.532], [7.421, 7.776, 12.874], [7.311, 5.096, 10.031], [3.572, 4.353, 13.59], [3.506, 2.809, 13.092], [10.157, 3.93, 11.333], [2.221, 9.172, 14.146], [2.347, 10.496, 7.553], [5.282, 3.55, 16.016], [4.578, 6.407, 8.032], [8.692, 3.859, 12.11], [8.672, 2.686, 13.168], [6.552, 6.16, 10.987], [7.53, 3.735, 10.939], [7.896, 7.128, 8.2], [5.435, 1.147, 6.964], [3.135, 2.264, 6.456], [9.962, 4.317, 7.244], [9.558, 0.428, 18.889], [4.354, 2.448, 8.858], [2.32, 7.533, 7.942], [6.473, 6.124, 6.274], [8.878, 5.3, 6.521], [1.109, 0.936, 5.436], [4.142, 8.374, 9.703], [0.96, 6.769, 8.417], [9.624, 3.639, 8.691], [4.681, 8.892, 7.167], [5.628, 5.337, 7.424], [4.334, 0.388, 10.39], [3.78, 10.468, 5.358], [8.429, 5.335, 12.81], [7.337, 0.021, 12.716], [10.109, 0.29, 11.946], [5.67, 5.639, 20.632], [6.925, 2.137, 22.213], [5.957, 1.012, 18.363], [2.532, 2.046, 18.547], [8.393, 5.641, 20.818], [5.67, 2.138, 20.631], [5.633, 0.388, 22.588], [10.368, 5.594, 15.494], [5.631, 7.394, 22.587], [0.388, 5.695, 17.357], [0.409, 0.477, 14.414], [5.273, 0.962, 16.467], [0.378, 3.89, 22.579], [9.509, 7.389, 21.106], [6.013, 9.068, 14.603], [4.517, 6.423, 15.36], [6.328, 5.118, 17.966], [3.04, 9.141, 18.362], [8.94, 0.774, 13.628], [6.927, 9.136, 22.213], [7.278, 10.266, 17.719], [3.145, 2.14, 20.827], [5.673, 9.134, 20.63], [9.507, 3.889, 21.105], [0.379, 0.389, 22.58], [6.975, 7.374, 17.246], [8.395, 9.138, 20.819], [4.65, 2.92, 18.424], [8.737, 9.612, 14.732], [4.257, 7.392, 21.117], [5.918, 5.558, 13.4], [8.074, 7.388, 22.636], [2.819, 3.89, 22.639], [7.108, 2.624, 17.805], [5.631, 3.892, 22.588], [0.76, 2.373, 17.497], [8.072, 3.889, 22.632], [1.67, 9.138, 22.213], [9.165, 4.016, 18.812], [0.377, 7.389, 22.58], [4.17, 8.599, 16.723], [9.409, 7.364, 19.022], [4.971, 6.714, 17.418], [4.337, 7.644, 19.043], [9.265, 2.156, 17.896], [0.421, 5.633, 20.623], [1.679, 7.747, 18.901], [1.671, 5.637, 22.212], [6.926, 5.639, 22.213], [2.128, 3.794, 19.282], [4.182, 0.354, 18.964], [9.374, 1.844, 15.902], [9.508, 0.39, 21.107], [3.142, 9.142, 20.827], [2.818, 0.39, 22.642], [3.143, 5.641, 20.826], [0.418, 2.137, 20.625], [8.074, 0.388, 22.634], [4.259, 0.39, 21.118], [1.755, 0.19, 18.886], [8.446, 5.836, 18.081], [0.078, 9.116, 18.483], [7.56, 9.004, 16.293], [4.259, 3.892, 21.116], [2.098, 2.064, 13.42], [0.924, 2.186, 15.476], [8.556, 5.478, 16.15], [0.42, 9.135, 20.625], [8.391, 2.138, 20.819], [1.672, 2.139, 22.211], [2.817, 7.39, 22.64], [1.799, 5.668, 18.767], [0.269, 9.045, 15.311], [0.238, 8.335, 11.824], [1.617, 0.195, 12.822], [0.639, 3.965, 14.808], [4.055, 8.425, 14.785], [9.467, 8.58, 16.827], [1.418, 9.303, 16.893], [3.396, 5.55, 17.657], [4.547, 1.983, 14.056], [1.739, 7.652, 12.836]]}, "structure_after_r2SCAN": {"cell_angstrom": [10.5, 10.5, 28.0], "elements": "O O Si O O O O O O O Si O O O Si Si O O Si Si O O Si Si O O Si O Si Si O Si Si Si Si Si O Si Si O Si O Si O O O O O Si O O O O O O Si O O O O O O O Si O O Si O O O O O O Hf Hf Hf O O O Hf O O O O O Hf O O O Hf Hf Hf O O O Hf O O O O O Hf O O O O O O O Hf O O O O Hf O Hf O O Hf Hf O O O Hf O O O O O Hf O Hf Hf Hf Hf O Hf O O O Hf O Hf Sc O Sc O Sc O O O O Sc", "tags": "1010001011010010111101101000001110001111111110101111000010000010000101112211222121112211111212222121121221212212111112122111222222211112111222211111111111", "positions_angstrom": [[8.713, 9.0, 10.205], [10.096, 2.97, 6.282], [10.124, 9.448, 10.895], [10.276, 7.886, 8.405], [8.275, 9.634, 7.762], [0.673, 5.413, 7.523], [8.794, 5.693, 9.972], [6.567, 9.819, 5.617], [0.855, 5.844, 9.841], [0.697, 9.987, 9.776], [7.968, 6.648, 6.631], [3.427, 6.762, 13.125], [10.433, 0.871, 7.826], [6.603, 4.826, 8.623], [4.222, 5.541, 13.854], [10.237, 1.318, 6.272], [0.282, 6.936, 14.356], [2.59, 1.833, 16.21], [5.47, 3.298, 17.528], [10.1, 4.742, 9.942], [8.426, 7.992, 5.775], [3.623, 2.613, 11.473], [4.144, 1.836, 15.636], [3.906, 7.888, 8.181], [2.646, 9.355, 11.74], [9.047, 0.356, 5.647], [1.273, 0.52, 8.657], [5.052, 3.951, 6.801], [8.095, 9.594, 6.149], [8.754, 8.41, 8.713], [2.025, 1.638, 9.58], [4.049, 9.362, 10.971], [3.582, 1.769, 10.085], [2.573, 0.771, 6.117], [4.541, 2.48, 7.252], [5.128, 10.182, 6.282], [5.178, 8.909, 12.028], [6.416, 8.998, 13.071], [6.955, 6.079, 12.564], [7.285, 7.613, 12.926], [7.297, 5.039, 10.04], [3.385, 4.177, 13.6], [3.261, 2.658, 13.054], [10.131, 3.93, 11.344], [1.986, 8.924, 14.145], [2.347, 10.496, 7.553], [4.96, 3.219, 15.976], [4.578, 6.407, 8.032], [8.656, 3.741, 12.085], [8.645, 2.511, 13.066], [6.481, 6.04, 11.003], [7.536, 3.646, 10.876], [7.896, 7.128, 8.2], [5.435, 1.147, 6.964], [3.135, 2.264, 6.456], [9.962, 4.317, 7.244], [9.15, 0.086, 18.795], [4.354, 2.448, 8.858], [2.32, 7.533, 7.942], [6.473, 6.124, 6.274], [8.878, 5.3, 6.521], [1.109, 0.936, 5.436], [4.075, 8.36, 9.702], [0.96, 6.769, 8.417], [9.624, 3.639, 8.691], [4.681, 8.892, 7.167], [5.628, 5.337, 7.424], [4.291, 0.35, 10.369], [3.78, 10.468, 5.358], [8.297, 5.171, 12.852], [7.147, -0.103, 12.828], [9.99, 0.111, 12.042], [5.236, 5.294, 20.573], [6.491, 1.792, 22.155], [5.557, 0.612, 18.241], [2.143, 1.69, 18.527], [7.959, 5.296, 20.76], [5.236, 1.793, 20.573], [5.199, 0.044, 22.53], [10.001, 5.432, 15.435], [5.197, 7.049, 22.529], [-0.051, 5.384, 17.335], [0.243, 0.283, 14.482], [4.864, 0.607, 16.372], [-0.056, 3.545, 22.521], [9.075, 7.045, 21.048], [5.801, 8.82, 14.604], [4.31, 6.205, 15.328], [5.978, 4.756, 17.924], [2.659, 8.794, 18.337], [8.747, 0.635, 13.748], [6.493, 8.791, 22.155], [6.929, 9.915, 17.576], [2.711, 1.795, 20.769], [5.239, 8.79, 20.571], [9.073, 3.545, 21.047], [-0.055, 0.044, 22.522], [6.635, 7.043, 17.242], [7.961, 8.794, 20.761], [4.275, 2.552, 18.351], [8.545, 9.4, 14.761], [3.823, 7.047, 21.059], [5.746, 5.379, 13.366], [7.64, 7.043, 22.578], [2.385, 3.545, 22.581], [6.728, 2.229, 17.747], [5.197, 3.547, 22.53], [0.384, 2.031, 17.454], [7.638, 3.545, 22.573], [1.236, 8.794, 22.155], [8.767, 3.653, 18.737], [-0.057, 7.044, 22.522], [3.862, 8.296, 16.733], [8.994, 7.05, 18.975], [4.627, 6.371, 17.405], [3.921, 7.269, 19.004], [8.89, 1.827, 17.822], [-0.013, 5.289, 20.565], [1.276, 7.4, 18.878], [1.237, 5.292, 22.153], [6.492, 5.295, 22.154], [1.768, 3.462, 19.209], [3.774, 0.021, 18.896], [9.016, 1.624, 15.774], [9.074, 0.046, 21.049], [2.708, 8.797, 20.769], [2.384, 0.045, 22.584], [2.709, 5.296, 20.767], [-0.016, 1.793, 20.567], [7.64, 0.043, 22.576], [3.825, 0.046, 21.06], [1.344, -0.161, 18.865], [8.112, 5.515, 17.992], [-0.298, 8.76, 18.444], [7.303, 8.61, 16.229], [3.825, 3.547, 21.058], [1.812, 1.981, 13.316], [0.626, 2.032, 15.456], [8.178, 5.222, 16.037], [-0.014, 8.79, 20.567], [7.957, 1.794, 20.761], [1.238, 1.794, 22.153], [2.383, 7.045, 22.582], [1.424, 5.34, 18.711], [0.03, 8.79, 15.263], [0.219, 8.193, 11.673], [1.459, 0.042, 12.879], [0.326, 3.818, 14.812], [3.826, 8.221, 14.806], [9.203, 8.098, 16.72], [1.108, 8.952, 16.886], [2.986, 5.262, 17.536], [4.208, 1.709, 14.003], [1.55, 7.43, 12.823]]}, "run_times": ["melt and quench of 2 cells with the learned potential PET-MAD, 64 runs (154 atoms): 1,883 to 4,346 s each on 4 vCPUs (AMD EPYC, Intel Xeon).", "r²SCAN relaxation, 128 runs (154 atoms): 101 to 874 s each on 16 vCPUs (AMD EPYC, Intel Xeon).", "HSE06 single point, 4 runs (154 atoms): 328 to 434 s each on 16 vCPUs (AMD EPYC)."]}